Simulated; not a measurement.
{"formula": "V6PdGa", "space_group": "Pm-3", "property": "plasma frequency and Fermi velocity", "method": {"name": "r²SCAN", "program": "The DFT code and BoltzTraP2 26.3.1", "known_error": "In our tests on 28 metals, its plasma frequencies missed the measured ones by 13% in the median and were mostly too high, most of all in the magnets Fe and FeSn, at 1.7 and 2.6 times the measured."}, "notes": ["BoltzTraP2 interpolated the bands from 892 irreducible k-points. The sums over the Fermi surface are at 300 K, without spin–orbit coupling, averaged over magnetic domains. The plasma frequency is Drude's, unscreened. All electrons are taken to have one mean free path λ, which isn't calculated. Correlations that make electrons heavier are left out.", "These are the figures of the magnetic order that is given, and can change much with that order.", "The remaining notes are on the crystal's structure and ground state.", "r²SCAN can give a metal moments that are too large, or that the real one lacks, and can choose the wrong order."], "caution": "The crystal's structure or ground state is in some doubt; see the notes after the results.", "structure": {"cell": {"a": 4.794}, "sites": [["V", "6f", 0.2494, 0, 0.5], ["Pd", "1a", 0, 0, 0], ["Ga", "1b", 0.5, 0.5, 0.5]], "relaxed_in": "r²SCAN", "starting_structure": "a calculated one, made by putting other elements into a structure from the Materials Project or the Crystallography Open Database and relaxing it with the learned potential PET-OMat"}, "values": {"plasma_frequency_eV": 2.2, "rms_fermi_velocity_1e5_m_per_s": 1.62, "resistivity_times_mean_free_path_1e-16_ohm_m2": 18.5}, "ground_state": {"method": "r²SCAN", "program": "dft", "energy_above_hull_meV_per_atom": 21, "magnetic_order": "antiferromagnetic"}, "notes_on_the_results": {"notes": ["On their own k-mesh, these sums have 0.98 states per eV and atom at the Fermi level.", "The remaining notes are on the crystal's structure and ground state.", "In its magnetic order, a distortion strains the crystal by up to 0.6% and shifts atoms by up to 0.01 Å, which is averaged out in the structure that is given."]}, "run_times": {"this_property": ["r²SCAN single point with band energies, 6 runs (8 atoms, 864 k-points, spin-polarised): from 26 s (bands at 320 k-points) to 54 s (bands at 446 k-points) on 16 vCPUs (AMD EPYC), summing to 3.7 min.", "BoltzTraP2, band interpolation and Boltzmann transport, 3 runs (8 atoms, 12 bands): from 7 s (120 irreducible k-points) to 13 s (892 irreducible k-points) on 4 vCPUs (AMD EPYC), summing to 28 s.", "Together these used 61 vCPU-minutes."]}}